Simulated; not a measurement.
{"formula": "AgMnTe4", "space_group": "C2/m", "property": "magnetic ground state among collinear orders", "method": {"name": "r²SCAN+rVV10", "program": "dft", "known_error": "On metals of V to Ni other than oxides and halides in our tests, it told rightly whether a magnet has a net moment or is an antiferromagnet in 82 of 96, made strong magnets' net moments 14% too large on average, and gave moments to 13 of 22 that have no magnetic order. Its competing phases and elements may have used any of our builds. Put on one zero, their energies agreed within 0.13 meV per atom in nine of ten, but about one magnetic run in fifty ended in another state."}, "notes": ["The moments are spins alone, and a site's is that within a sphere whose radius is about 0.4 of its atom's shortest bond.", "A label such as Te1 counts that element's sites, in the structure's order.", "The values with spin–orbit coupling rest on a further run, with no atom moved and the spins started along c. All the others leave it out.", "The polarisation is averaged over about 0.1 eV.", "Moments that are too large can reverse the polarisation's sign, as they do in iron.", "In our tests, without rVV10, r²SCAN made most magnetic metals' net moments too large, a few by over half. A weak moment can be several times too large, and even a large one may not be real."], "caution": "Some of these results are doubtful; see the notes after them.", "structure": {"cell": {"a": 13.454, "b": 4.01, "c": 7.446, "beta": 125.33}, "sites": [["Ag", "2a", 0, 0, 0], ["Mn", "2d", 0, 0.5, 0.5], ["Te", "4i", 0.1199, 0, 0.807], ["Te", "4i", 0.3477, 0, 0.6388]], "relaxed_in": "r²SCAN+rVV10", "starting_structure": "a calculated one from the Alexandria database"}, "values": {"magnetic_order": "ferromagnetic", "kind_of_order_is_decided_in_this_method": true, "net_moment_μB_per_formula_unit": 3.74, "magnetisation_T": 0.27, "site_moments_μB": {"Mn": 3.9, "Te1": -0.11}, "spin_polarisation_at_fermi_level_percent": 28, "with_spin_orbit": {"sizes_of_spin_moments_μB": {"Mn": 3.91}, "net_spin_moment_μB_per_formula_unit": 3.73}, "without_it_on_the_same_k_points": {"sizes_of_spin_moments_μB": {"Mn": 3.9}, "net_spin_moment_μB_per_formula_unit": 3.72}, "list_of_orders": [{"order": "parallel spins", "energy_meV_per_magnetic_atom": 0}, {"order": "spins opposed in none of the Mn–Mn pairs at 4.02 Å, none at 6.83 Å, half at 7.02 Å and half at 7.49 Å", "energy_meV_per_magnetic_atom": 14.3}, {"order": "spins opposed in none of the Mn–Mn pairs at 4.02 Å, none at 6.83 Å, all at 7.02 Å and all at 7.49 Å", "energy_meV_per_magnetic_atom": 37}, {"order": "spins opposed in all of the Mn–Mn pairs at 4.02 Å, half at 6.83 Å, half at 7.02 Å and all at 7.49 Å", "energy_meV_per_magnetic_atom": 48}]}, "ground_state": {"method": "r²SCAN+rVV10", "program": "dft", "energy_above_hull_meV_per_atom": 45}, "notes_on_the_results": {"notes": ["By their coarse meshes of k-points, the list's energies can be several meV off.", "The crystal's relaxation moved far from the starting structure.", "The crystal's strongest bonds, judged by their lengths, formed layers before its relaxation, and now form a three-dimensional network.", "This is the lowest state found from 11 collinear starts. The list's distances and energies, per Mn, are from rougher runs with fewer k-points, on the structure relaxed from parallel spins. With the two compared states relaxed and with the full k-points, the best other state lies 8.0 meV per Mn higher. The list leaves out further states, from +67 up."]}}